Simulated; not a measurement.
{"formula": "Mn3Fe(PO4)6", "space_group": "R3", "property": "orbital make-up of the electronic states", "method": {"name": "r²SCAN+U (U = 1.7 eV on Mn and 2.5 eV on Fe), with Löwdin's projections of the states", "program": "our DFT code", "known_error": "In our tests on eleven compounds of Cr to Ni, VASP's U, which acts on other orbitals than our DFT code's, gave the d states 1 to 9 points more of the valence edge, in one made the lowest empty state another band's, and moved the d states' centre up by up to 0.4 eV and the anion's p down by up to 0.6 in the five where those were compared, while another choice of orbitals often changes a share by 10 to 60% of itself."}, "notes": ["Our DFT code projects the states on free atoms' orbitals, made orthogonal by Löwdin's method, and our own script averages over energy, so counts and shares are approximate.", "A shell's centre is the mean energy of the middle 80% of its filled states, over all its element's atoms, and its marks are the means around their 10% and 90% points. Its count includes its share of the bonds, so a formally empty shell has one too.", "What a shell has below the lowest energy that is counted, as in the 2s bands of N, O and F, is left out, so its count can be short.", "Energies are from the Fermi level, and states are counted down to −12 eV. A shell may have gaps between its marks, so its centre is a mean and needn't be a level. Weight in a distant band can pull a mark far out, and the centre too.", "The U lowers the filled states of the shell that it acts on and raises the empty ones, so these figures depend on its size.", "Densities of states are of both spins, and are converged to about 5%, except beside narrow peaks and in dips. Those at the Fermi level are averaged over about 0.1 eV, so beside a steep edge they take in its tail.", "The rest of the states lies in shells that aren't named, such as most elements' outer s, or in no orbital, as between the atoms. Most metals' empty p shells aren't projected on, so their neighbours' counts and shares take in part of that weight.", "The remaining notes are on the crystal's structure and ground state.", "r²SCAN+U can choose the wrong magnetic order, or give one to a crystal that really has none."], "caution": "The crystal's structure or ground state is in some doubt; see the notes after the results.", "values": {"filled_shells": {"Mn 3d": {"electrons_per_atom": 4.7, "centre_eV": -4.28, "lower_mark_eV": -6.7, "upper_mark_eV": -1.3}, "Fe 3d": {"electrons_per_atom": 5.6, "centre_eV": -5.86, "lower_mark_eV": -7.8, "upper_mark_eV": -2.1}, "P 3p": {"electrons_per_atom": 1.0, "centre_eV": -5.06, "lower_mark_eV": -6.7, "upper_mark_eV": -2.1}, "O 2p": {"electrons_per_atom": 4.9, "centre_eV": -2.92, "lower_mark_eV": -6.8, "upper_mark_eV": -0.5}}, "states_at_the_fermi_level_per_eV_per_atom": 0.37, "mean_states_per_eV_per_atom_in_ranges_from_the_fermi_level": {"−1.5 to 0 eV": 0.77, "−0.3 to 0 eV": 0.74, "0 to 0.3 eV": 0.094, "0 to 1.5 eV": 0.058}, "shares_at_the_fermi_level_percent": {"O 2p": 95, "Mn 3d": 3, "the rest": 1}, "states_at_the_fermi_level_per_eV_per_atom_of_its_element": {"Mn 3d": 0.14, "Fe 3d": 0.047, "P 3p": 0.005, "O 2p": 0.5}}, "structure": {"cell": {"a": 8.092, "c": 21.516}, "sites": [["Mn", "3a", 0, 0, 0], ["Mn", "3a", 0, 0, 0.2114], ["Mn", "3a", 0, 0, 0.4919], ["Fe", "3a", 0, 0, 0.7055], ["P", "9b", 0.0016, 0.7171, 0.6018], ["P", "9b", 0.0029, 0.2842, 0.1015], ["O", "9b", -0.0306, 0.8018, 0.2644], ["O", "9b", 0.0941, 0.226, 0.7555], ["O", "9b", 0.0081, 0.8114, 0.54], ["O", "9b", 0.0881, 0.2166, 0.0501], ["O", "9b", 0.2012, 0.7562, 0.3203], ["O", "9b", 0.1419, 0.4734, 0.8307], ["O", "9b", 0.2031, 0.7588, 0.6165], ["O", "9b", 0.1364, 0.4995, 0.106]], "relaxed_in": "r²SCAN+U (U = 1.7 eV on Mn and 2.5 eV on Fe)", "starting_structure": "a calculated one from the Materials Project"}, "ground_state": {"method": "r²SCAN+U", "program": "our DFT code", "energy_above_hull_meV_per_atom": 103, "magnetic_order": "ferromagnetic", "kind_of_order_is_decided_in_this_method": false}, "notes_on_the_results": {"notes": ["Within 1.5 eV of the Fermi level the density of states, per eV and atom and averaged over about 0.1 eV, is highest (0.96) at −0.30 eV. Within 1.5 eV of the Fermi level it is lowest (0.000) at +1.35 eV.", "The remaining notes are on the crystal's structure and ground state.", "The crystal's relaxation moved far from the starting structure.", "The magnetic order is undecided, since the lowest states are too close to rank with confidence.", "The Mn ions lie on a symmetry axis and, by a rough count from the net moment, may have their d level partly filled. Uniform strains that split it led to no clearly lower state, but no run started from a Jahn–Teller distortion that alternates from ion to ion. So r²SCAN+U could have missed a gap that needs such a distortion, or an order of the orbitals or charges.", "The electrons with a U may settle in several states, and this is the lowest that a search found in this cell.", "The ground state's Fermi level lies less than 0.1 eV below a gap of about 0.4 eV, with 1 hole between them for every 34 atoms.", "The crystal comes out as a metal with its U, which suits insulators: a U favours moments, and an order of charges or orbitals that would open a gap can be missed."]}, "run_times": {"this_property": ["Our DFT code, r²SCAN+U single point with density of states (34 atoms, 6×6×6 k-mesh, 10×10×10 k-mesh for the density of states, spin-polarised): 14 min on 16 vCPUs (Intel Xeon)."]}}